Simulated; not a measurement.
{"material": "amorphous Si₀.₈Al₀.₂O₁.₆₃N₀.₁₈ on Si", "family": "amorphous insulators on silicon, germanium and other cubic channels", "design": {"channel": "Si", "host": "Si", "guest": "Al", "share": 0.2, "nitrogen": 0.1}, "what": "one periodic stack of amorphous Si₀.₈Al₀.₂O₁.₆₃N₀.₁₈ and Si(001), with two interfaces", "formula": "Al9N9O88Si124", "method": "A stack is periodic, with two abrupt interfaces on Si(001), and has no native oxide, interlayer, hydrogen or fixed charge. The insulator has just enough extra anions to take the electrons of the faces' cut bonds. The insulator was melted and quenched between the faces by the learned potential PET-MAD, with every mass set to 25 u, under restraints that keep the channel whole, its back bonds free of anions, the anions apart and the film unpolarised. Then r²SCAN relaxed it for up to about eight steps at one k-point, with the channel's inner planes held, and lined up the two sides by the potentials at their atoms. The insulator's edges are medians over 6 cells of the glass alone, which PET-MAD quenched and r²SCAN relaxed. They are from PBE0 with 1/ε∞ of exact exchange, in one snapshot of PET-MAD's zero-point and 300 K vibrations. The channel's edges are HSE06's at r²SCAN's lattice, with the valence edge raised as spin–orbit coupling raises r²SCAN's. The code is our DFT code, but for the channel's lattice and spin–orbit shift and the glass's ε∞, which are VASP's.", "check_against_measurements": {"summary": "This method failed its check, against internal photoemission from one group on 12 channels and photoemission from seven groups on silicon. Between channels, a change in the insulator's conduction edge over the channel's valence edge was 0.68 eV off (root mean square), where 0.5 was allowed and predicting no change gives 0.70. A change of insulator was 0.69 eV off for electrons, against 0.64, and 0.87 for holes, against 0.92. Without silica, both were about twice as far off as predicting no change. Against internal photoemission, the conduction edges of insulators other than silica lay 0.5 eV too low on silicon, on average, and 0.5 eV too high on germanium. Barriers for holes were 0.7 eV too high on average, and Al₂O₃'s and HfO₂'s on silicon 0.9 to 2.3 eV too high. Nine of the alloy channels weren't compared, SiGe among them. The channel's gap, which the barrier for electrons subtracts, is unchecked, as are the density, the permittivity and the bonds.", "properties": {}}, "caveats": ["The potential feels no long-range field, and it sets where the ions near the interface end up, and so the interface's dipole. Melting eight pairs again in r²SCAN moved their mean barriers by up to 0.7 eV, and the standard errors leave that out.", "A stack has a gap if r²SCAN gives it over 0.3 eV at its one k-point. The others are averaged in, and the mean is unsound if they are the majority.", "By our own rule, a cell is partly crystallised if its cations' strongest Bragg peak is over half a perfect crystal's. Glassy ones have 0.15 to 0.4 of it, and some lie between.", "The hybrid's gaps of these glasses can miss those of real films by about 2 eV either way. Silica's is 9.9 eV against a measured 8.9 (Afanas'ev and Stesmans, 2000)."], "against_photoemission": "This very pair wasn't compared. In the check's SiO₂ on Si, the insulator's conduction edge over the channel's valence edge is 0.11 eV below the median of 3 series of measurements (whose values span 0.2 eV), and the barrier for holes is 1.13 eV above the median of 5 series of measurements (whose values span 0.5 eV). Nitrogen moves the valence edge, and this design may miss by another amount.", "this_stack": {"electron_barrier_ev": 1.377, "hole_barrier_ev": 5.73, "r2scan_gap_at_one_k_point_ev": 0.941}, "mean_of_all_stacks": {"electron_barrier_ev": 2.473, "hole_barrier_ev": 4.635, "percent_with_a_gap": 70.0}, "partly_crystallised": false, "strongest_bragg_peak_of_the_cations": 0.2, "mean_atom_of_the_channel_faces": {"bonds_to_insulator_anions": 1.938, "bonds_to_insulator_cations": 0.062, "bonds_along_the_face": 0.0, "share_with_under_four_bonds": 0.062}, "largest_force_left_ev_angstrom": 0.125, "quench_ps": 13.8, "structure_from_learned_potential": {"lattice_angstrom": [[10.88, 0.0, 0.0], [0.0, 10.88, 0.0], [0.0, 0.0, 32.811]], "sites_fractional": [["Si", 0.0386, 0.0183, 0.4134], ["Si", 0.2484, 0.2602, 0.4075], ["Si", 0.998, 0.5417, 0.4184], ["Si", 0.2126, 0.7373, 0.4197], ["Si", 0.5249, 0.0078, 0.4218], ["Si", 0.7293, 0.2238, 0.4221], ["Si", 0.5345, 0.5236, 0.4136], ["Si", 0.7362, 0.7318, 0.4026], ["Si", 0.1097, 0.389, 0.3751], ["Si", 0.3816, 0.1191, 0.3761], ["Si", 0.1392, 0.8795, 0.3708], ["Si", 0.364, 0.621, 0.3791], ["Si", 0.6302, 0.3667, 0.3753], ["Si", 0.8758, 0.1249, 0.3779], ["Si", 0.6186, 0.8807, 0.3715], ["Si", 0.8745, 0.6184, 0.3658], ["Si", 0.9944, 0.2522, 0.3336], ["Si", 0.2587, 0.0051, 0.3306], ["Si", 0.0038, 0.7548, 0.3308], ["Si", 0.2487, 0.4998, 0.3331], ["Si", 0.5001, 0.2499, 0.333], ["Si", 0.7537, 0.0017, 0.3325], ["Si", 0.4898, 0.7479, 0.3337], ["Si", 0.7454, 0.4903, 0.33], ["Si", 0.125, 0.125, 0.2901], ["Si", 0.375, 0.375, 0.2901], ["Si", 0.125, 0.625, 0.2901], ["Si", 0.375, 0.875, 0.2901], ["Si", 0.625, 0.125, 0.2901], ["Si", 0.875, 0.375, 0.2901], ["Si", 0.625, 0.625, 0.2901], ["Si", 0.875, 0.875, 0.2901], ["Si", 0.0, 0.0, 0.2487], ["Si", 0.25, 0.25, 0.2487], ["Si", 0.0, 0.5, 0.2487], ["Si", 0.25, 0.75, 0.2487], ["Si", 0.5, 0.0, 0.2487], ["Si", 0.75, 0.25, 0.2487], ["Si", 0.5, 0.5, 0.2487], ["Si", 0.75, 0.75, 0.2487], ["Si", 0.125, 0.375, 0.2072], ["Si", 0.375, 0.125, 0.2072], ["Si", 0.125, 0.875, 0.2072], ["Si", 0.375, 0.625, 0.2072], ["Si", 0.625, 0.375, 0.2072], ["Si", 0.875, 0.125, 0.2072], ["Si", 0.625, 0.875, 0.2072], ["Si", 0.875, 0.625, 0.2072], ["Si", 0.0, 0.25, 0.1658], ["Si", 0.25, 0.0, 0.1658], ["Si", 0.0, 0.75, 0.1658], ["Si", 0.25, 0.5, 0.1658], ["Si", 0.5, 0.25, 0.1658], ["Si", 0.75, 0.0, 0.1658], ["Si", 0.5, 0.75, 0.1658], ["Si", 0.75, 0.5, 0.1658], ["Si", 0.125, 0.125, 0.1243], ["Si", 0.375, 0.375, 0.1243], ["Si", 0.125, 0.625, 0.1243], ["Si", 0.375, 0.875, 0.1243], ["Si", 0.625, 0.125, 0.1243], ["Si", 0.875, 0.375, 0.1243], ["Si", 0.625, 0.625, 0.1243], ["Si", 0.875, 0.875, 0.1243], ["Si", 0.0042, 0.9939, 0.082], ["Si", 0.2501, 0.251, 0.0802], ["Si", 0.001, 0.4926, 0.0813], ["Si", 0.2518, 0.7495, 0.0843], ["Si", 0.494, 0.0072, 0.0833], ["Si", 0.7571, 0.2504, 0.0809], ["Si", 0.509, 0.4902, 0.0827], ["Si", 0.7508, 0.7545, 0.0841], ["Si", 0.1199, 0.3646, 0.0356], ["Si", 0.3898, 0.1411, 0.037], ["Si", 0.1379, 0.8744, 0.0397], ["Si", 0.3729, 0.6146, 0.0474], ["Si", 0.6463, 0.3831, 0.0362], ["Si", 0.8791, 0.1161, 0.0404], ["Si", 0.6196, 0.8799, 0.0455], ["Si", 0.8829, 0.634, 0.0439], ["Si", 0.0174, 0.2051, 0.993], ["Si", 0.2564, 0.0135, 0.0001], ["Si", 0.0341, 0.7224, 0.0018], ["Si", 0.2401, 0.5144, 0.0019], ["Si", 0.5434, 0.2492, 0.9917], ["Si", 0.7229, 0.0175, 0.0024], ["Si", 0.5077, 0.7316, 0.0096], ["Si", 0.7386, 0.5571, 0.9973], ["Si", 0.2447, 0.7655, 0.5678], ["Si", 0.1548, 0.2242, 0.7855], ["O", 0.9109, 0.6687, 0.8352], ["O", 0.3911, 0.2467, 0.6273], ["Si", 0.3879, 0.5984, 0.7889], ["Si", 0.9607, 0.7866, 0.4574], ["O", 0.3232, 0.6558, 0.5839], ["O", 0.2373, 0.4231, 0.6083], ["O", 0.9784, 0.6804, 0.6909], ["Si", 0.7471, 0.1344, 0.7645], ["O", 0.9344, 0.2513, 0.8667], ["O", 0.5191, 0.4776, 0.4606], ["O", 0.9842, 0.8773, 0.739], ["O", 0.3291, 0.4041, 0.6885], ["O", 0.3935, 0.02, 0.7758], ["O", 0.6065, 0.4825, 0.5349], ["Si", 0.2534, 0.2856, 0.8767], ["Si", 0.6122, 0.4276, 0.5813], ["O", 0.4995, 0.1773, 0.728], ["O", 0.9501, 0.815, 0.584], ["O", 0.6075, 0.276, 0.5889], ["O", 0.0979, 0.2522, 0.5708], ["O", 0.4448, 0.2313, 0.8068], ["Si", 0.1018, 0.521, 0.8855], ["Si", 0.4795, 0.3556, 0.8305], ["O", 0.4845, 0.9372, 0.4633], ["Si", 0.9826, 0.5523, 0.7149], ["Si", 0.2733, 0.0235, 0.7474], ["O", 0.44, 0.4659, 0.802], ["O", 0.2524, 0.2286, 0.5057], ["O", 0.5134, 0.3247, 0.9502], ["O", 0.254, 0.0716, 0.576], ["O", 0.855, 0.4335, 0.8161], ["Si", 0.9751, 0.3389, 0.832], ["Si", 0.8959, 0.3595, 0.4836], ["O", 0.6096, 0.6321, 0.9938], ["O", 0.2777, 0.1743, 0.9058], ["O", 0.4901, 0.4764, 0.6038], ["N", 0.7331, 0.2978, 0.7603], ["O", 0.0541, 0.0375, 0.9004], ["O", 0.9684, 0.7579, 0.9591], ["Si", 0.4965, 0.1296, 0.7762], ["Si", 0.291, 0.3335, 0.6479], ["Si", 0.6115, 0.1557, 0.6945], ["Si", 0.8865, 0.677, 0.9271], ["O", 0.1691, 0.3898, 0.8986], ["O", 0.1353, 0.7217, 0.5382], ["O", 0.6946, 0.7535, 0.8248], ["O", 0.28, 0.7893, 0.4599], ["Al", 0.1833, 0.0645, 0.9262], ["O", 0.0086, 0.928, 0.4521], ["O", 0.9779, 0.5723, 0.9069], ["Al", 0.7657, 0.3593, 0.7104], ["Si", 0.7364, 0.9239, 0.9178], ["O", 0.3943, 0.9171, 0.6216], ["O", 0.0221, 0.8949, 0.66], ["O", 0.2956, 0.5596, 0.7516], ["Si", 0.3711, 0.9831, 0.579], ["O", 0.7487, 0.4672, 0.5968], ["O", 0.1368, 0.6185, 0.9898], ["O", 0.6736, 0.2803, 0.6775], ["N", 0.8127, 0.7897, 0.8973], ["Si", 0.1221, 0.1796, 0.4855], ["O", 0.9361, 0.5936, 0.5611], ["N", 0.0652, 0.6818, 0.4351], ["O", 0.7768, 0.931, 0.9664], ["O", 0.3634, 0.8093, 0.8894], ["N", 0.3105, 0.3572, 0.4405], ["Si", 0.7155, 0.4116, 0.7957], ["Si", 0.0401, 0.8966, 0.6121], ["O", 0.6987, 0.7977, 0.7493], ["O", 0.5, 0.6862, 0.7744], ["O", 0.1781, 0.8463, 0.6027], ["O", 0.9079, 0.8963, 0.8227], ["Si", 0.6469, 0.6984, 0.7819], ["O", 0.8018, 0.8496, 0.683], ["O", 0.2092, 0.2458, 0.8315], ["Al", 0.4357, 0.9564, 0.6698], ["N", 0.1454, 0.0711, 0.7696], ["O", 0.3459, 0.8692, 0.544], ["O", 0.8243, 0.7866, 0.4381], ["O", 0.9746, 0.581, 0.7633], ["O", 0.301, 0.9753, 0.952], ["O", 0.153, 0.2712, 0.6503], ["O", 0.4373, 0.5734, 0.8969], ["Si", 0.1008, 0.3404, 0.6093], ["O", 0.6299, 0.0904, 0.7928], ["O", 0.5445, 0.0982, 0.6523], ["O", 0.6227, 0.1179, 0.4309], ["Si", 0.8301, 0.7909, 0.8449], ["Si", 0.4979, 0.5351, 0.5052], ["Al", 0.9259, 0.1315, 0.9036], ["Si", 0.9453, 0.826, 0.6955], ["O", 0.6279, 0.3716, 0.8339], ["O", 0.6324, 0.1279, 0.9842], ["O", 0.6338, 0.6357, 0.42], ["O", 0.3058, 0.9896, 0.7018], ["O", 0.4857, 0.0788, 0.5738], ["O", 0.5537, 0.8821, 0.693], ["N", 0.0616, 0.4737, 0.8369], ["O", 0.9771, 0.4165, 0.6099], ["Si", 0.8805, 0.4636, 0.5738], ["Si", 0.5135, 0.1807, 0.6087], ["O", 0.0178, 0.2806, 0.7888], ["O", 0.8774, 0.3826, 0.5331], ["O", 0.8781, 0.0953, 0.7785], ["O", 0.9286, 0.4893, 0.4591], ["O", 0.0249, 0.0371, 0.5965], ["Si", 0.2411, 0.4412, 0.7279], ["Si", 0.3384, 0.6698, 0.8776], ["O", 0.4335, 0.791, 0.9731], ["O", 0.9292, 0.764, 0.5046], ["N", 0.3657, 0.4563, 0.5233], ["O", 0.7948, 0.582, 0.9518], ["Al", 0.4251, 0.4408, 0.9268], ["Al", 0.4098, 0.8174, 0.4885], ["Si", 0.3155, 0.3546, 0.4896], ["O", 0.5876, 0.9181, 0.9167], ["O", 0.8713, 0.4661, 0.7003], ["Al", 0.3535, 0.5038, 0.5778], ["O", 0.3139, 0.4653, 0.9632], ["O", 0.1416, 0.1085, 0.9807], ["O", 0.3968, 0.3503, 0.8731], ["O", 0.034, 0.2945, 0.482], ["Al", 0.9754, 0.9717, 0.7813], ["O", 0.3254, 0.661, 0.8274], ["O", 0.2312, 0.3133, 0.754], ["Si", 0.1146, 0.1054, 0.5653], ["Si", 0.6896, 0.8956, 0.7116], ["O", 0.6934, 0.5502, 0.777], ["O", 0.1997, 0.6289, 0.891], ["Si", 0.9574, 0.5566, 0.8105], ["O", 0.9486, 0.2181, 0.9503], ["Al", 0.4377, 0.8781, 0.9296], ["O", 0.1405, 0.1265, 0.4378], ["N", 0.7866, 0.2787, 0.4639], ["O", 0.7914, 0.0462, 0.8972], ["Si", 0.9867, 0.7234, 0.5469], ["N", 0.7104, 0.0577, 0.7183], ["O", 0.4814, 0.6819, 0.5041], ["O", 0.1115, 0.4804, 0.7077], ["O", 0.0815, 0.0751, 0.5181]]}, "structure_after_r2scan": {"lattice_angstrom": [[10.88, 0.0, 0.0], [0.0, 10.88, 0.0], [0.0, 0.0, 32.811]], "sites_fractional": [["Si", 0.029, 0.0164, 0.4127], ["Si", 0.2555, 0.2749, 0.4032], ["Si", 0.9921, 0.5412, 0.4184], ["Si", 0.2054, 0.738, 0.4199], ["Si", 0.52, 0.0084, 0.4207], ["Si", 0.7225, 0.2238, 0.4212], ["Si", 0.5271, 0.5237, 0.4132], ["Si", 0.7294, 0.7296, 0.4027], ["Si", 0.1044, 0.3922, 0.3742], ["Si", 0.3782, 0.119, 0.3757], ["Si", 0.1343, 0.88, 0.3709], ["Si", 0.3582, 0.622, 0.3795], ["Si", 0.6246, 0.3675, 0.3753], ["Si", 0.87, 0.1247, 0.3778], ["Si", 0.6165, 0.8813, 0.3716], ["Si", 0.8692, 0.6182, 0.366], ["Si", 0.9921, 0.25, 0.3335], ["Si", 0.2559, 0.0033, 0.3305], ["Si", 0.0016, 0.7526, 0.3308], ["Si", 0.2476, 0.4999, 0.3325], ["Si", 0.4986, 0.2489, 0.3324], ["Si", 0.752, 0.0008, 0.3321], ["Si", 0.4885, 0.7473, 0.3337], ["Si", 0.743, 0.4887, 0.3297], ["Si", 0.125, 0.125, 0.2901], ["Si", 0.375, 0.375, 0.2901], ["Si", 0.125, 0.625, 0.2901], ["Si", 0.375, 0.875, 0.2901], ["Si", 0.625, 0.125, 0.2901], ["Si", 0.875, 0.375, 0.2901], ["Si", 0.625, 0.625, 0.2901], ["Si", 0.875, 0.875, 0.2901], ["Si", 0.0, 0.0, 0.2487], ["Si", 0.25, 0.25, 0.2487], ["Si", 0.0, 0.5, 0.2487], ["Si", 0.25, 0.75, 0.2487], ["Si", 0.5, 0.0, 0.2487], ["Si", 0.75, 0.25, 0.2487], ["Si", 0.5, 0.5, 0.2487], ["Si", 0.75, 0.75, 0.2487], ["Si", 0.125, 0.375, 0.2072], ["Si", 0.375, 0.125, 0.2072], ["Si", 0.125, 0.875, 0.2072], ["Si", 0.375, 0.625, 0.2072], ["Si", 0.625, 0.375, 0.2072], ["Si", 0.875, 0.125, 0.2072], ["Si", 0.625, 0.875, 0.2072], ["Si", 0.875, 0.625, 0.2072], ["Si", 0.0, 0.25, 0.1658], ["Si", 0.25, 0.0, 0.1658], ["Si", 0.0, 0.75, 0.1658], ["Si", 0.25, 0.5, 0.1658], ["Si", 0.5, 0.25, 0.1658], ["Si", 0.75, 0.0, 0.1658], ["Si", 0.5, 0.75, 0.1658], ["Si", 0.75, 0.5, 0.1658], ["Si", 0.125, 0.125, 0.1243], ["Si", 0.375, 0.375, 0.1243], ["Si", 0.125, 0.625, 0.1243], ["Si", 0.375, 0.875, 0.1243], ["Si", 0.625, 0.125, 0.1243], ["Si", 0.875, 0.375, 0.1243], ["Si", 0.625, 0.625, 0.1243], ["Si", 0.875, 0.875, 0.1243], ["Si", 0.0035, 0.9943, 0.0822], ["Si", 0.2495, 0.2509, 0.0802], ["Si", 0.0002, 0.4927, 0.0815], ["Si", 0.251, 0.7496, 0.0845], ["Si", 0.4938, 0.007, 0.0834], ["Si", 0.7562, 0.2509, 0.0811], ["Si", 0.5079, 0.4913, 0.0828], ["Si", 0.7501, 0.7549, 0.0842], ["Si", 0.1183, 0.3643, 0.0357], ["Si", 0.3888, 0.1409, 0.0369], ["Si", 0.1356, 0.8735, 0.0398], ["Si", 0.3707, 0.6145, 0.0474], ["Si", 0.6445, 0.3836, 0.0366], ["Si", 0.8767, 0.1152, 0.0407], ["Si", 0.6172, 0.8787, 0.0454], ["Si", 0.8812, 0.6335, 0.0441], ["Si", 0.0151, 0.2051, 0.9942], ["Si", 0.2537, 0.0138, 0.0009], ["Si", 0.0315, 0.7221, 0.0022], ["Si", 0.2365, 0.5152, 0.0023], ["Si", 0.5413, 0.2485, 0.993], ["Si", 0.7194, 0.0174, 0.0032], ["Si", 0.5042, 0.7314, 0.0096], ["Si", 0.735, 0.5572, 0.9985], ["Si", 0.2347, 0.7609, 0.5682], ["Si", 0.1456, 0.2261, 0.7866], ["O", 0.9051, 0.6721, 0.8349], ["O", 0.3739, 0.2419, 0.627], ["Si", 0.3809, 0.5934, 0.7891], ["Si", 0.9518, 0.7844, 0.4573], ["O", 0.3169, 0.6551, 0.5855], ["O", 0.2261, 0.4232, 0.6074], ["O", 0.9656, 0.6798, 0.6922], ["Si", 0.737, 0.1344, 0.7647], ["O", 0.9269, 0.2502, 0.8673], ["O", 0.5147, 0.4772, 0.4606], ["O", 0.9791, 0.8772, 0.7399], ["O", 0.3171, 0.4014, 0.688], ["O", 0.3837, 0.0171, 0.7776], ["O", 0.5942, 0.4788, 0.5357], ["Si", 0.2456, 0.2866, 0.8778], ["Si", 0.5994, 0.4226, 0.5818], ["O", 0.4864, 0.1755, 0.73], ["O", 0.9407, 0.8146, 0.5853], ["O", 0.593, 0.2714, 0.5897], ["O", 0.086, 0.2515, 0.5704], ["O", 0.4391, 0.2268, 0.8093], ["Si", 0.0957, 0.5215, 0.8865], ["Si", 0.4709, 0.3541, 0.8315], ["O", 0.4771, 0.9346, 0.4619], ["Si", 0.9723, 0.5512, 0.7157], ["Si", 0.264, 0.0224, 0.7489], ["O", 0.4314, 0.4587, 0.8004], ["O", 0.242, 0.2248, 0.5041], ["O", 0.5097, 0.324, 0.9511], ["O", 0.2424, 0.0706, 0.5756], ["O", 0.846, 0.4343, 0.8176], ["Si", 0.9678, 0.3399, 0.8334], ["Si", 0.8886, 0.3582, 0.4828], ["O", 0.6057, 0.6312, 0.9936], ["O", 0.2714, 0.1746, 0.9063], ["O", 0.478, 0.4712, 0.6047], ["N", 0.7223, 0.2981, 0.7616], ["O", 0.0504, 0.0373, 0.9001], ["O", 0.9636, 0.7589, 0.9596], ["Si", 0.4874, 0.1257, 0.778], ["Si", 0.277, 0.333, 0.6471], ["Si", 0.5958, 0.1573, 0.6954], ["Si", 0.8806, 0.6782, 0.9282], ["O", 0.1584, 0.3884, 0.8994], ["O", 0.1227, 0.7059, 0.5418], ["O", 0.6876, 0.7533, 0.8251], ["O", 0.2699, 0.7861, 0.4614], ["Al", 0.1779, 0.0643, 0.927], ["O", 0.9922, 0.9261, 0.4506], ["O", 0.9724, 0.5752, 0.9071], ["Al", 0.7522, 0.361, 0.7115], ["Si", 0.73, 0.9251, 0.9185], ["O", 0.3805, 0.917, 0.6227], ["O", 0.0163, 0.8923, 0.6607], ["O", 0.2887, 0.5589, 0.7512], ["Si", 0.3569, 0.9792, 0.5794], ["O", 0.7361, 0.4591, 0.5974], ["O", 0.1336, 0.6188, 0.989], ["O", 0.6556, 0.2842, 0.6796], ["N", 0.8061, 0.7902, 0.8978], ["Si", 0.111, 0.1738, 0.4841], ["O", 0.9058, 0.5993, 0.5609], ["N", 0.0584, 0.6811, 0.4352], ["O", 0.7704, 0.9303, 0.9666], ["O", 0.36, 0.8075, 0.8888], ["N", 0.3088, 0.3588, 0.4408], ["Si", 0.7069, 0.4127, 0.7969], ["Si", 0.0319, 0.8963, 0.6125], ["O", 0.6875, 0.7992, 0.7495], ["O", 0.4924, 0.6831, 0.7751], ["O", 0.1688, 0.8452, 0.6024], ["O", 0.8976, 0.8994, 0.8229], ["Si", 0.6391, 0.699, 0.7823], ["O", 0.7952, 0.8544, 0.6843], ["O", 0.2007, 0.2486, 0.8323], ["Al", 0.4247, 0.9553, 0.6703], ["N", 0.137, 0.0734, 0.771], ["O", 0.3331, 0.8658, 0.5446], ["O", 0.8128, 0.7741, 0.4409], ["O", 0.9654, 0.5782, 0.7641], ["O", 0.2971, 0.9746, 0.9524], ["O", 0.1374, 0.2748, 0.6498], ["O", 0.4359, 0.572, 0.897], ["Si", 0.0886, 0.3423, 0.608], ["O", 0.6222, 0.0862, 0.7933], ["O", 0.5291, 0.0991, 0.6535], ["O", 0.6164, 0.1179, 0.4317], ["Si", 0.8227, 0.7924, 0.8456], ["Si", 0.4887, 0.5328, 0.5048], ["Al", 0.9221, 0.1305, 0.9047], ["Si", 0.9381, 0.8267, 0.6964], ["O", 0.6189, 0.3747, 0.8352], ["O", 0.631, 0.1282, 0.9842], ["O", 0.6253, 0.6359, 0.4203], ["O", 0.298, 0.9874, 0.7036], ["O", 0.473, 0.0735, 0.5745], ["O", 0.5452, 0.8824, 0.6925], ["N", 0.0532, 0.4749, 0.8379], ["O", 0.9676, 0.4221, 0.608], ["Si", 0.8655, 0.4637, 0.5727], ["Si", 0.4974, 0.177, 0.6089], ["O", 0.0085, 0.2826, 0.7897], ["O", 0.8681, 0.3825, 0.5325], ["O", 0.8698, 0.096, 0.7769], ["O", 0.9257, 0.4884, 0.4597], ["O", 0.0164, 0.0372, 0.5975], ["Si", 0.2317, 0.4403, 0.7278], ["Si", 0.3351, 0.6672, 0.8783], ["O", 0.4308, 0.7873, 0.9721], ["O", 0.9271, 0.772, 0.5055], ["N", 0.3559, 0.4544, 0.5232], ["O", 0.7908, 0.5815, 0.9525], ["Al", 0.4242, 0.4423, 0.9286], ["Al", 0.4042, 0.8145, 0.4869], ["Si", 0.3064, 0.3513, 0.4894], ["O", 0.5812, 0.9204, 0.9161], ["O", 0.8617, 0.4634, 0.7013], ["Al", 0.3447, 0.5035, 0.5773], ["O", 0.3086, 0.4677, 0.9627], ["O", 0.1383, 0.1075, 0.9812], ["O", 0.3879, 0.352, 0.8737], ["O", 0.0246, 0.2904, 0.4824], ["Al", 0.9673, 0.9732, 0.7818], ["O", 0.3191, 0.6541, 0.8279], ["O", 0.2221, 0.314, 0.7546], ["Si", 0.1029, 0.1048, 0.5648], ["Si", 0.6797, 0.898, 0.7118], ["O", 0.6867, 0.5507, 0.7772], ["O", 0.1967, 0.6264, 0.8918], ["Si", 0.9491, 0.5571, 0.8115], ["O", 0.9484, 0.2174, 0.9507], ["Al", 0.4321, 0.8778, 0.9296], ["O", 0.1249, 0.1161, 0.4382], ["N", 0.777, 0.2812, 0.4631], ["O", 0.7871, 0.0462, 0.8976], ["Si", 0.9736, 0.7224, 0.5479], ["N", 0.6975, 0.0605, 0.7184], ["O", 0.4719, 0.6798, 0.5052], ["O", 0.1019, 0.4812, 0.7082], ["O", 0.0702, 0.0723, 0.5181]]}, "definitions": "The barrier for holes is the channel's valence edge less the insulator's, and that for electrons is the insulator's conduction edge less the channel's. By our own rule, the glass's valence edge passes over one filled level for every 20 anions, which in oxides usually puts it 0.2 to 0.7 eV under the highest, and with nitrogen can put it further. Its conduction edge passes over up to as many empty levels that are spread over fewer than ten atoms.", "run_times": ["r²SCAN and HSE06 on the channel's crystal in our DFT code (8 atoms): 26 s on 16 vCPUs (Intel Xeon).", "melt, quench and vibrations of the glass with PET-MAD, 6 runs (118 atoms): 1,769 to 3,896 s each on 4 vCPUs (AMD EPYC).", "r²SCAN relaxation of the glass in our DFT code, 6 runs (118 atoms): 90 to 330 s each on 16 vCPUs (AMD EPYC, Intel Xeon).", "levels of the glass in our DFT code, once with HSE06 and twice with dielectric-dependent PBE0, 6 runs (118 atoms): 316 to 517 s each on 16 vCPUs (AMD EPYC, Intel Xeon).", "melt and quench of the insulator on the channel with PET-MAD, 10 runs (230 atoms): 725 to 2,435 s each on 16 vCPUs (AMD EPYC, Intel Xeon).", "r²SCAN relaxation of the stack in our DFT code, 10 runs (230 atoms): 110 to 191 s each on 16 vCPUs (AMD EPYC, Intel Xeon)."]}